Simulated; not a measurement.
{"formula": "MgHgS2", "space_group": "P3m1", "property": "second-order optical susceptibility", "method": {"name": "r²SCAN perturbation theory to third order, for the electrons at low frequency with the ions held", "program": "The DFT code, with our own scripts for the figures over directions", "known_error": "In our tests on CdTe, ZnGeP₂, GaAs and ZnO, whose gaps in r²SCAN are under 1.5 eV, the largest entries were 1.2, 1.2, 1.35 and 3.2 times those measured with infrared light (ZnO's by Zu et al., arXiv:2304.14532), and a smaller entry was far rougher."}, "notes": ["The response has local fields but no excitons, and keeps r²SCAN's own gap, which is about 1.2 eV on its k-mesh, though a mesh can miss the band edges.", "d is half of χ⁽²⁾, in Voigt's notation with x along a and z along c. Symmetry, and Kleinman's at low frequency, gives the entries that aren't listed, and all change sign in the inverted crystal.", "A powder's d is Kurtz and Perry's root mean square over orientations, which ignores phase matching. The largest d is a size, without its sign.", "The tests that give the known error had no compound of Hg.", "The values leave out spin–orbit coupling."], "caution": "The crystal's structure or ground state is in some doubt; see the notes after the results.", "structure": {"cell": {"a": 4.108, "c": 6.66}, "sites": [["Mg", "1a", 0, 0, 0], ["Hg", "1b", "1/3", "2/3", 0.4892], ["S", "1a", 0, 0, 0.6309], ["S", "1b", "1/3", "2/3", 0.105]], "relaxed_in": "r²SCAN", "starting_structure": "a calculated one from the Open Quantum Materials Database"}, "values": {"powder_d_pm_per_V": 19.2, "largest_d_with_pump_and_harmonic_polarised_alike_pm_per_V": 25.4, "light_polarised_for_that_d": "at θ = 88° from z and φ = −30° from x", "d_pm_per_V": {"d22": -25.3, "d33": -17.6, "d31": -1.01}, "refractive_indices_for_light_polarised": {"across c": 2.424, "along c": 2.332}, "miller_ratio_pm_per_V": 0.181}, "ground_state": {"method": "r²SCAN", "program": "dft", "energy_above_hull_meV_per_atom": 40, "magnetic_order": "none"}, "notes_on_the_results": {"notes": ["Miller's ratio is the powder's d over the cube of the mean linear susceptibility. The run bounds its own numerical error at 0.03 pm/V in an entry of d.", "The remaining notes are on the crystal's structure and ground state.", "Another structure of this formula, one from Alexandria in space group Pna2_1, lies 5 meV per atom below the crystal.", "Without spin–orbit coupling, a narrow gap in r²SCAN of a compound of Sb, Te, Hg or Tl can be too wide as well as too narrow."]}, "run_times": {"this_property": ["r²SCAN DFPT Raman tensors and χ⁽²⁾ with their ground state (4 atoms, 144 k-points, 1,008-point k-mesh for the density and further k-points of its own for the field's response): 2.3 min on 16 vCPUs (AMD EPYC)."]}}